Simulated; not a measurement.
{"formula": "PaCmO4", "space_group": "R-3m", "property": "band gap", "method": {"name": "HSE06, without phonons or spin–orbit coupling, but for the values that name the coupling", "program": "dft", "known_error": "In our tests on four magnetic dioxides of actinides, HSE06 missed the measured gap by 0.3 eV on average."}, "notes": ["Whether the gap is direct is judged in the zone of the magnetic cell, which is 4 times as large as the crystal's primitive cell and folds its bands.", "That is with the moments along c, and is only an estimate, since a magnet's band edges may be other states in the two methods.", "The remaining notes are on the crystal's structure and ground state.", "Nearly all the compounds of Cm from which the hull is built are copies of like elements' compounds, so a missing competing phase is likelier than usual.", "Few compounds of Pa have been made, so a missing competing phase is likelier than usual.", "r²SCAN can choose the wrong magnetic order, or give one to a crystal that really has none."], "structure": {"cell": {"a": 3.895, "c": 18.668}, "sites": [["Pa", "3a", 0, 0, 0], ["Cm", "3b", 0, 0, 0.5], ["O", "6c", 0, 0, 0.1166], ["O", "6c", 0, 0, 0.3672]], "relaxed_in": "r²SCAN", "starting_structure": "a guess, made by putting other elements into another crystal's structure, with its cell estimated from like compounds, by learned potentials and a fit to DFT's volumes"}, "values": {"band_gap_eV": 3.96, "gap_type": "indirect, but nearly direct", "least_direct_gap_eV": 3.99, "band_gap_with_spin_orbit_eV": 3.5}, "ground_state": {"method": "r²SCAN", "program": "dft", "energy_above_hull_meV_per_atom": 0, "band_gap_eV": 2.3, "band_gap_with_spin_orbit_eV": 1.84, "magnetic_order": "antiferromagnetic"}, "notes_on_the_results": {"notes": ["The gap with spin–orbit coupling is HSE06's, less the 0.46 eV that the coupling takes from the gap in r²SCAN on this structure."]}, "run_times": {"this_property": ["HSE06 single point with band energies (24 atoms, 3×3×3 k-mesh, bands at 7 k-points, spin-polarised): 6.4 min on 16 vCPUs (Intel Xeon)."]}}